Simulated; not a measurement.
{"formula": "Ba2CuTeO6", "space_group": "P-1", "property": "phonon spectrum", "method": {"name": "harmonic phonons by finite displacements in r²SCAN", "program": "The DFT code for the forces and phonopy 4.13 for the interpolation, with our own scripts for the force constants and sums", "known_error": "In our tests of r²SCAN on magnetic insulators, mostly with a U, the highest optical frequency at Γ, without any longitudinal shift, was typically 1% from the measured one and at worst 35% (17 crystals), and the entropy, which lacks the spins' part, up to 22% too low (4)."}, "notes": ["The force constants are from frozen waves at 8 distinct wavevectors, on a superlattice that is at least 11 Å across.", "The LO–TO splitting is from Born charges and ε∞ found by perturbation theory with PBEsol+U, on the crystal as relaxed in PBEsol+U, with a U of 7 eV on Cu, so the longitudinal modes and the highest frequency are less sure than the rest.", "The optical frequencies at Γ are without the shift of the longitudinal modes.", "The sums over the modes are given whether or not the crystal survives to each temperature, and leave out anharmonicity, thermal expansion and the spins' part.", "An instability between the calculated wavevectors could be missed, as could a weak one to a uniform strain.", "The Debye temperature is that of a Debye spectrum with the same mean frequency, and can lie far from the usual one, which rests on the sound waves.", "The dispersion's lines are in the reciprocal axes of the conventional cell, and run from Γ up to the wave that doubles the primitive cell. A point with * is interpolated, which is least sure for the lowest branches, and can make a real mode imaginary. At ζ = 0 the longitudinal modes have their shift for that direction.", "Wavevectors q are in the reciprocal axes of the conventional cell.", "The values leave out spin–orbit coupling.", "The remaining notes are on the crystal's structure and ground state.", "r²SCAN can choose the wrong magnetic order, or give one to a crystal that really has none."], "caution": "The crystal's structure or ground state is in some doubt; see the notes after the results.", "structure": {"cell": {"a": 5.722, "b": 5.878, "c": 10.138, "alpha": 74.19, "beta": 88.72, "gamma": 61.06}, "sites": [["Ba", "2i", 0.1278, 0.7388, 0.3772], ["Ba", "2i", 0.2929, 0.4345, 0.8517], ["Cu", "2i", 0.3962, 0.1837, 0.2152], ["Te", "1a", 0, 0, 0], ["Te", "1f", 0.5, 0, 0.5], ["O", "2i", 0.1547, 0.6386, 0.1251], ["O", "2i", 0.1622, 0.0957, 0.1268], ["O", "2i", 0.1665, 0.1998, 0.3757], ["O", "2i", 0.328, 0.8826, 0.9105], ["O", "2i", 0.3709, 0.2756, 0.5931], ["O", "2i", 0.3798, 0.7963, 0.6418]], "relaxed_in": "r²SCAN", "starting_structure": "a calculated one from the Open Quantum Materials Database"}, "values": {"has_imaginary_modes": false, "highest_frequency_cm-1": 707, "optical_frequencies_at_gamma_cm-1": [53, 59, 68, 74, 81, 90, 93, 104, 105, 111, 112, 118, 123, 129, 138, 140, 141, 147, 148, 154, 178, 191, 198, 207, 224, 242, 245, 256, 260, 268, 279, 316, 333, 346, 349, 354, 358, 371, 386, 390, 391, 392, 403, 447, 477, 556, 569, 574, 585, 586, 607, 611, 619, 644, 672, 695, 696], "highest_longitudinal_frequency_at_gamma_cm-1": 707, "frequencies_at_zone_boundary_cm-1": {"q = (0, 0, 1/2)": [34, 36, 39, 42, 60, 74, 78, 83, 88, 95, 102, 111, 113, 114, 116, 122, 129, 137, 142, 149, 152, 153, 157, 165, 169, 203, 207, 223, 244, 248, 259, 271, 280, 285, 312, 335, 347, 347, 356, 372, 385, 390, 391, 394, 403, 414, 478, 492, 564, 564, 571, 577, 596, 606, 611, 619, 672, 688, 696, 703], "q = (0, 1/2, 0)": [58, 64, 71, 72, 79, 80, 85, 86, 90, 93, 101, 108, 114, 115, 125, 129, 139, 147, 148, 152, 161, 162, 172, 191, 194, 204, 208, 242, 244, 251, 263, 267, 270, 287, 316, 344, 351, 357, 359, 368, 381, 386, 389, 395, 420, 439, 446, 455, 557, 583, 586, 598, 603, 624, 635, 637, 642, 669, 691, 698], "q = (1/2, 1/2, 1/2)": [58, 63, 69, 75, 77, 79, 82, 91, 93, 95, 99, 110, 120, 124, 137, 142, 146, 148, 149, 153, 162, 170, 178, 184, 187, 193, 208, 240, 250, 252, 266, 266, 277, 295, 318, 337, 342, 344, 363, 368, 389, 394, 397, 400, 421, 425, 448, 453, 563, 574, 596, 601, 609, 621, 629, 639, 657, 669, 678, 687], "q = (0, 1/2, 1/2)": [58, 66, 71, 75, 77, 85, 85, 88, 92, 94, 98, 113, 115, 116, 126, 129, 142, 143, 146, 153, 161, 165, 167, 179, 184, 205, 214, 240, 246, 261, 266, 267, 270, 289, 313, 344, 354, 357, 359, 367, 383, 391, 391, 395, 406, 438, 451, 454, 564, 568, 596, 600, 603, 620, 629, 633, 660, 669, 684, 700], "q = (1/2, 0, 0)": [59, 67, 67, 75, 75, 79, 83, 94, 94, 97, 99, 117, 118, 122, 123, 139, 143, 144, 150, 151, 163, 165, 169, 187, 192, 201, 216, 228, 244, 262, 266, 268, 282, 301, 315, 341, 342, 346, 358, 364, 391, 397, 402, 410, 415, 427, 448, 450, 567, 577, 593, 600, 614, 618, 626, 638, 663, 666, 679, 687], "q = (1/2, 0, 1/2)": [63, 65, 68, 70, 77, 81, 82, 89, 94, 95, 99, 110, 119, 120, 130, 138, 141, 144, 151, 162, 162, 171, 178, 182, 190, 192, 216, 236, 252, 255, 264, 266, 276, 298, 317, 340, 343, 344, 362, 362, 389, 399, 400, 404, 426, 433, 444, 451, 565, 580, 592, 604, 604, 618, 631, 642, 653, 669, 681, 687], "q = (1/2, 1/2, 0)": [66, 67, 70, 73, 76, 79, 84, 86, 93, 96, 98, 117, 119, 128, 134, 142, 145, 147, 152, 154, 159, 162, 169, 186, 186, 199, 214, 231, 255, 258, 267, 268, 274, 297, 313, 341, 341, 345, 361, 368, 392, 394, 398, 403, 409, 425, 446, 456, 567, 570, 594, 605, 607, 622, 626, 637, 665, 667, 676, 687]}, "dispersion_cm-1": {"(ζ, 0, 0)": {"ζ = 0": [0, 0, 0, 53, 60, 68, 74, 81, 90, 93, 104, 105, 111, 113, 118, 123, 137, 140, 140, 142, 147, 154, 166, 178, 191, 198, 219, 224, 242, 246, 256, 260, 268, 279, 319, 336, 348, 354, 358, 371, 371, 388, 389, 392, 403, 430, 449, 477, 556, 569, 574, 586, 595, 611, 618, 641, 669, 672, 695, 696], "ζ = 1/4*": [37, 43, 60, 70, 76, 80, 84, 89, 92, 93, 104, 107, 112, 114, 116, 123, 138, 140, 146, 151, 157, 161, 170, 183, 190, 200, 219, 228, 244, 253, 259, 265, 275, 287, 320, 335, 345, 352, 355, 368, 384, 390, 400, 404, 406, 431, 441, 466, 565, 576, 578, 595, 598, 618, 622, 637, 670, 671, 683, 693], "ζ = 1/2": [59, 67, 67, 75, 75, 79, 83, 94, 94, 97, 99, 117, 118, 122, 123, 139, 143, 144, 150, 151, 163, 165, 169, 187, 192, 201, 216, 228, 244, 262, 266, 268, 282, 301, 315, 341, 342, 346, 358, 364, 391, 397, 402, 410, 415, 427, 448, 450, 567, 577, 593, 600, 614, 618, 626, 638, 663, 666, 679, 687]}, "(0, ζ, 0)": {"ζ = 0": [0, 0, 0, 53, 59, 68, 74, 81, 90, 93, 104, 105, 111, 118, 123, 125, 133, 139, 140, 142, 147, 154, 178, 187, 198, 199, 207, 225, 242, 245, 256, 260, 269, 280, 316, 341, 346, 354, 358, 358, 371, 389, 391, 392, 403, 430, 451, 477, 556, 569, 574, 586, 586, 608, 615, 643, 672, 676, 695, 697], "ζ = 1/4*": [38, 42, 63, 67, 69, 75, 84, 86, 89, 92, 103, 105, 110, 111, 124, 131, 135, 139, 144, 147, 151, 157, 181, 185, 196, 201, 208, 234, 243, 254, 256, 263, 270, 284, 316, 342, 349, 353, 359, 369, 371, 387, 389, 396, 410, 436, 445, 468, 557, 579, 582, 587, 595, 609, 625, 640, 667, 671, 691, 698], "ζ = 1/2": [58, 64, 71, 72, 79, 80, 85, 86, 90, 93, 101, 108, 114, 115, 125, 129, 139, 147, 148, 152, 161, 162, 172, 191, 194, 204, 208, 242, 244, 251, 263, 267, 270, 287, 316, 344, 351, 357, 359, 368, 381, 386, 389, 395, 420, 439, 446, 455, 557, 583, 586, 598, 603, 624, 635, 637, 642, 669, 691, 698]}, "(0, 0, ζ)": {"ζ = 0": [0, 0, 0, 53, 59, 68, 74, 82, 93, 95, 104, 110, 111, 118, 120, 123, 130, 139, 140, 143, 147, 153, 154, 178, 193, 198, 208, 225, 242, 245, 258, 260, 276, 289, 316, 333, 346, 350, 358, 371, 385, 389, 391, 392, 403, 415, 477, 485, 556, 569, 574, 586, 586, 607, 611, 619, 672, 687, 695, 704], "ζ = 1/4*": [17, 22, 42, 51, 53, 65, 76, 82, 91, 97, 104, 111, 111, 114, 120, 123, 129, 138, 140, 146, 149, 152, 155, 172, 178, 203, 207, 224, 244, 246, 259, 265, 279, 287, 314, 334, 346, 349, 357, 371, 385, 390, 391, 393, 403, 414, 477, 489, 558, 569, 572, 579, 593, 607, 611, 619, 672, 688, 695, 704], "ζ = 1/2": [34, 36, 39, 42, 60, 74, 78, 83, 88, 95, 102, 111, 113, 114, 116, 122, 129, 137, 142, 149, 152, 153, 157, 165, 169, 203, 207, 223, 244, 248, 259, 271, 280, 285, 312, 335, 347, 347, 356, 372, 385, 390, 391, 394, 403, 414, 478, 492, 564, 564, 571, 577, 596, 606, 611, 619, 672, 688, 696, 703]}}, "density_of_states": {"bin_width_cm-1": 40, "percent_of_modes": [0, 9, 13, 12, 7, 4, 9, 3, 6, 8, 5, 3, 0, 0, 7, 7, 4, 3]}, "mean_frequency_cm-1": 301, "mean_frequency_by_element_cm-1": {"Ba": 99, "Cu": 199, "Te": 253, "O": 393}, "debye_temperature_of_the_mean_frequency_K": 577, "widest_gap_cm-1": 64, "branch_groups": [{"branches": 34, "range_cm-1": [0, 301], "kinetic_energy_percent": {"O": 37, "Ba": 35, "Cu": 17, "Te": 11}}, {"branches": 1, "range_cm-1": [312, 320], "kinetic_energy_percent": {"O": 95}}, {"branches": 13, "range_cm-1": [333, 492], "kinetic_energy_percent": {"O": 86, "Te": 11}}, {"branches": 12, "range_cm-1": [556, 707], "kinetic_energy_percent": {"O": 94}}], "zero_point_energy_meV_per_atom": 56.0, "vibrational_free_energy_meV_per_atom": {"50 K": 56, "100 K": 53, "200 K": 40, "298 K": 19, "600 K": -85, "1000 K": -279}, "vibrational_entropy_J_per_K_mol_atoms": {"50 K": 2.5, "100 K": 7.7, "200 K": 17.2, "298 K": 24.6, "600 K": 40.1, "1000 K": 52.4}, "isochoric_heat_capacity_J_per_K_mol_atoms": {"50 K": 4.9, "100 K": 10.4, "200 K": 17.0, "298 K": 20.3, "600 K": 23.5, "1000 K": 24.4}, "isochoric_specific_heat_at_298_K_J_per_g_K": 0.361, "mean_on_site_force_constant_N_per_m": {"Ba": 95, "Cu": 178, "Te": 701, "O": 178}, "rms_displacement_along_one_axis_at_298_K_Å": {"Ba": 0.09, "Cu": 0.078, "Te": 0.062, "O": 0.102}, "rms_displacement_along_one_axis_at_0_K_Å": {"Ba": 0.038, "Cu": 0.041, "Te": 0.029, "O": 0.061}, "rms_displacement_by_axis_at_298_K_Å": {"Ba": {"a": 0.083, "b": 0.088, "c": 0.097}, "Cu": {"a": 0.073, "b": 0.085, "c": 0.069}, "Te": {"a": 0.062, "b": 0.063, "c": 0.06}, "O": {"a": 0.097, "b": 0.106, "c": 0.099}}}, "ground_state": {"method": "r²SCAN", "program": "dft", "energy_above_hull_meV_per_atom": 0, "magnetic_order": "antiferromagnetic"}, "notes_on_the_results": {"notes": ["The zone's boundary is listed only where a wave doubles the cell. The softest mode there has 45% of its kinetic energy on Ba, 22% on Te, 20% on O and 13% on Cu. O moves furthest.", "The forces are those of its calculated antiferromagnetic order at 0 K.", "The remaining notes are on the crystal's structure and ground state.", "The crystal's relaxation began in space group C2/m with 20 atoms in the primitive cell, and didn't keep that symmetry.", "Without a U, the gap in r²SCAN of a compound with moments on an open d shell can be several times too narrow."]}, "run_times": {"this_property": ["r²SCAN single point, 288 runs (spin-polarised): from 26 s (40 atoms, 48 k-points) to 4.6 min (80 atoms, 24 k-points) on 16 vCPUs, summing to 6.3 h.", "PBEsol+U single point, 3 runs (40 atoms, spin-polarised): from 14 s (16 k-points) to 39 s (84 k-points) on 16 vCPUs (AMD EPYC), summing to 67 s.", "PBEsol+U search for the lowest filling of the orbitals (40 atoms, 6 k-points, spin-polarised, light settings): 31 s on 4 vCPUs (AMD EPYC).", "PBEsol+U relaxation (40 atoms, 16 k-points, spin-polarised, 7 steps): 39 s on 16 vCPUs (AMD EPYC).", "PBEsol+U single point with band energies, 2 runs (40 atoms, 84 k-points, spin-polarised): 47 s (bands at 29 k-points) and 81 s (bands at 85 k-points) on 16 vCPUs (AMD EPYC).", "PBEsol+U DFPT permittivity and Born charges with their ground state (40 atoms, 36 k-points, 96-point k-mesh for the field's response in a reduced basis, spin-polarised): 16 min on 32 vCPUs (Intel Xeon).", "phonopy, phonon spectrum and thermal properties from given force constants (20 atoms): 28 s on 4 vCPUs (Intel Xeon).", "phonopy, phonon density of states from given force constants (20 atoms): 11 s on 4 vCPUs (Intel Xeon).", "phonopy, phonon dispersion from given force constants (20 atoms): 2 s on 4 vCPUs (AMD EPYC).", "Together these used 111 vCPU-hours."]}}